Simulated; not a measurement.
{"formula": "Sc2AgSn4", "space_group": "I4/mmm", "property": "Bader charges", "method": {"name": "r²SCAN, with Bader's analysis of the density", "program": "our DFT code", "known_error": "In our tests on over 100 crystals, our DFT code's and VASP's mean charges of an element differed by 0.01 e in the median, and by about 0.3 e at most, in perchlorates, where our DFT code's match a calculation with all the electrons."}, "notes": ["A Bader charge is not an oxidation state: in a salt it's usually smaller, and in an alloy it also counts how the atoms share the space.", "Our own script averages the atoms' charges, and gives any maximum of the density on a bond between two like atoms of a non-metal or metalloid to those atoms.", "Electrons between the atoms, as in an electride, count as an atom's unless the density has a maximum there.", "The values leave out spin–orbit coupling.", "The remaining notes are on the crystal's structure and ground state.", "r²SCAN puts grey tin, the reference for Sn, about 0.1 eV per atom too far below white tin, the metal (against the real difference in Mehl et al., arXiv:2010.07168). So a metal's formation energy can be about 0.1 eV too high for each Sn atom, as our fit to measured intermetallics also finds, with a wide scatter. That changes its energy above the hull only where elemental Sn is a competing phase."], "values": {"mean_charges_e": {"Sc": 1.45, "Ag": -0.45, "Sn": -0.61}, "mean_basin_volumes_Å3": {"Sc": 12.9, "Ag": 21.0, "Sn": 30.2}}, "structure": {"cell": {"a": 6.256, "c": 8.556}, "sites": [["Sc", "4c", 0, 0.5, 0], ["Ag", "2a", 0, 0, 0], ["Sn", "8f", 0.25, 0.25, 0.25]], "relaxed_in": "r²SCAN", "starting_structure": "a calculated one from the Alexandria database"}, "ground_state": {"method": "r²SCAN", "program": "our DFT code", "energy_above_hull_meV_per_atom": 83, "magnetic_order": "none"}, "run_times": {"this_property": ["Our DFT code, r²SCAN single point with Bader charges (7 atoms, 8×8×8 k-mesh): 12 s on 4 vCPUs (AMD EPYC)."]}}